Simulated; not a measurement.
{"material": "amorphous SiO₂/largely crystalline HfO₂ with an oxide layer of 75% Ge and 25% Pa", "family": "dipole layers between amorphous silica and largely crystalline hafnia", "design": {"dopant": "Pa", "codopant": "Ge", "share": 75}, "added_cations_1e14_per_cm2": {"Ge": 5.44, "Pa": 1.81}, "method": "Learned potentials made this structure. NEP89 quenched the two films, and PET-MAD relaxed them, and then, with every mass set to 25 u, melted the middle of the stack at 5000 K, held it at 3200 K for 4.5 ps, cooled it to 1400 K in 9 ps and then to 100 K, and relaxed it. r²SCAN at 500 eV (PAW, Γ point, dipole correction) then relaxed it for up to 12 steps, towards 0.12 eV/Å. Atoms tagged 0 stayed where the potentials put them, and those tagged 2 moved as one body. The undoped stacks' and crystalline oxides' values were calculated beforehand in the DFT code, with the same PAW files. A threshold shift is the vacuum step of a blank, which is the same stack with a layer of HfO₂, less this stack's.", "check_against_measurements": "This method missed its check: for six elements, differences between mean shifts were 0.32 V off, where 0.25 was allowed and predicting no change gives 0.44. That supports a large change's direction, and not its size. The other quantities are unchecked. No measured shift was compared for Ge. No measured shift was compared for Pa.", "limits": "There is no silicon channel, gate metal or fixed charge, and the layer was put at the interface by hand. The potentials have no explicit long-range electrostatics. PET-MAD's energies favour large dipoles more than r²SCAN's do, so it probably exaggerates differences between layers. The slab's free faces can set its gap. The melt's height is fixed by an assumed volume for each oxide, which the added thickness mostly repeats.", "note": "This is one small glass. Its step scatters from glass to glass by 0.6 to 1.2 V, depending on the layer, so only the mean of many is a prediction. A state's shares are as the DFT code divides it among the atoms, and another division would give other shares.", "zero_of_the_shifts": "The blank only adds HfO₂ to HfO₂, which should shift nothing, yet its vacuum step lies 0.26 ± 0.05 V from that of the stack with no layer, for an unknown cause. So the zero of these shifts is unsure by about that much, and those from the blank were mostly more negative than the measured ones. This layer's mean shift is negative from the blank and positive from the stack with no layer, so the calculation doesn't show which way it moves a threshold.", "threshold_shift_of_all_cells_V": {"mean": -0.126, "standard_error": 0.066, "cells": 125, "mean_from_the_stack_with_no_layer": 0.135}, "r2SCAN": {"vacuum_step_hafnia_less_silica_eV": -1.491, "slab_gap_eV": 3.381, "highest_filled_state_shares": {"O": 0.91, "Si": 0.0, "Hf": 0.02, "Ge": 0.01, "Pa": 0.06}, "lowest_empty_state_shares": {"O": 0.1, "Si": 0.0, "Hf": 0.0, "Ge": 0.0, "Pa": 0.89}, "threshold_shift_V": 0.606, "largest_force_left_eV_per_angstrom": 0.317, "dopants": {"Ge": {"effective_coordination_number": 3.99, "oxygen_bond_angstrom": 1.761, "share_of_its_oxygens_on_Si": 0.3, "share_of_its_oxygens_on_Hf": 0.5}, "Pa": {"effective_coordination_number": 4.3, "oxygen_bond_angstrom": 2.115, "share_of_its_oxygens_on_Si": 0.22, "share_of_its_oxygens_on_Hf": 0.56}}, "Si_O_Si_bridges": 44, "oxygens_on_one_Si": 8, "O_O_bonds": 0}, "structure_from_the_learned_potentials": {"cell_angstrom": [10.5, 10.5, 29.0], "elements": "O Si O O O O Si O O O Si O O Si O O Si Si Si O O Si O O O Si Si O Si O O O Si O O Si Si O O Si O Si O Si O O O O Si Si O O Si O O Si O O Si O O O O O O O Si O O O Si O O O Hf O O O O O Hf O O Hf O O Hf O O O Hf O O O Hf O O O Hf O Hf O O O O O O O O O O O Hf O O Hf Hf Hf O O Hf O O Hf Hf Hf Hf Hf Hf Hf O O O Hf Hf Hf O O O O O O Hf O O O Ge O O Pa O O O Ge Pa O O Ge O O O O O Ge O O Ge O Ge", "tags": "0100100010110011011101001011001101001001100010000001001000010111011011111122122211121122122121122121112221121222221121222221212221111111211112121111111111111111111111111", "positions_angstrom": [[7.891, 5.193, 6.214], [9.247, 2.008, 10.513], [6.822, 0.282, 7.944], [1.609, 0.13, 7.895], [2.18, 1.164, 9.972], [0.536, 1.276, 5.773], [8.693, 3.921, 6.879], [8.406, 7.182, 7.916], [10.332, 9.667, 12.446], [0.491, 7.145, 7.808], [8.791, 4.696, 9.975], [7.859, 1.818, 9.723], [2.058, 3.404, 5.265], [9.74, 7.282, 8.854], [9.607, 6.084, 9.976], [6.769, 8.798, 9.962], [4.563, 2.6, 8.153], [2.203, 7.619, 11.403], [3.344, 4.971, 11.454], [7.256, 4.721, 10.464], [5.439, 8.671, 7.648], [9.673, 0.445, 13.172], [3.94, 5.146, 5.126], [1.858, 6.798, 5.535], [4.774, 7.243, 9.712], [4.308, 0.776, 5.824], [6.33, 5.113, 11.74], [0.741, 7.182, 11.936], [6.03, 9.64, 8.798], [7.02, 7.79, 5.742], [5.125, 8.933, 11.98], [3.973, 0.842, 11.814], [7.302, 1.797, 8.21], [9.758, 8.527, 9.925], [4.41, 7.724, 5.38], [0.564, 7.515, 6.212], [5.69, 7.93, 10.859], [9.622, 7.086, 5.584], [4.414, 2.258, 5.076], [3.771, 1.025, 10.234], [9.08, 1.321, 11.946], [1.221, 1.483, 8.697], [6.127, 2.892, 8.251], [3.434, 6.524, 5.862], [4.865, 4.446, 11.736], [3.928, 3.719, 7.199], [5.436, 10.142, 5.467], [4.317, 1.161, 7.416], [8.194, 6.815, 6.335], [3.628, 3.622, 5.61], [8.135, 2.38, 6.926], [2.268, 7.555, 9.759], [0.884, 2.815, 6.194], [3.536, 6.479, 7.472], [10.273, 1.488, 9.374], [1.424, 10.497, 6.273], [8.848, 4.271, 8.439], [2.868, 0.084, 5.536], [5.616, 8.594, 6.031], [9.584, 3.572, 10.834], [0.703, 9.109, 5.954], [6.252, 6.72, 11.705], [2.192, 4.154, 12.227], [4.738, 10.365, 9.569], [10.112, 3.799, 6.105], [4.184, 2.494, 9.7], [3.422, 6.588, 9.098], [1.507, 2.741, 7.71], [3.186, 5.13, 9.809], [0.227, 1.365, 14.002], [3.897, 9.86, 12.449], [3.257, 6.532, 11.988], [1.831, 8.62, 15.336], [3.156, 0.053, 16.557], [10.208, 0.624, 22.395], [8.46, 10.007, 22.108], [10.233, 0.953, 20.259], [6.708, 9.685, 23.92], [8.459, 7.284, 21.916], [8.456, 2.034, 21.908], [0.748, 7.046, 15.964], [4.592, 7.942, 15.608], [6.7, 3.449, 20.009], [4.957, 8.538, 23.497], [10.228, 8.698, 20.156], [8.385, 0.912, 18.366], [1.457, 8.54, 23.5], [1.457, 4.761, 22.11], [5.075, 1.031, 18.335], [4.957, 10.008, 22.105], [8.457, 3.285, 23.494], [1.856, 5.98, 14.67], [8.458, 4.759, 22.108], [5.902, 6.702, 17.714], [8.577, 7.456, 19.812], [3.209, 1.992, 23.864], [3.212, 7.244, 23.873], [7.125, 6.62, 15.127], [6.708, 5.873, 22.399], [3.221, 0.892, 20.253], [10.14, 10.137, 18.681], [8.52, 8.922, 18.383], [4.955, 4.76, 22.109], [6.704, 7.245, 23.868], [6.707, 1.993, 23.862], [3.267, 6.126, 19.881], [10.454, 2.759, 16.804], [4.954, 7.285, 21.913], [3.256, 8.585, 20.01], [4.955, 2.034, 21.908], [10.204, 1.991, 23.867], [1.457, 10.009, 22.108], [3.207, 0.624, 22.393], [1.454, 7.287, 21.918], [1.446, 9.133, 18.366], [8.44, 2.346, 19.734], [8.459, 8.537, 23.499], [10.154, 4.702, 17.971], [3.206, 9.686, 23.92], [1.454, 2.036, 21.91], [4.956, 3.285, 23.494], [10.209, 9.684, 23.924], [10.205, 7.242, 23.876], [1.369, 7.558, 19.727], [10.207, 5.875, 22.402], [1.391, 2.386, 19.852], [1.456, 3.287, 23.496], [6.709, 0.622, 22.392], [3.206, 5.875, 22.401], [6.744, 10.15, 18.629], [10.267, 6.18, 20.279], [10.024, 10.312, 16.544], [6.692, 0.9, 20.291], [6.827, 4.95, 18.556], [5.051, 7.622, 19.705], [5.023, 2.292, 19.84], [6.707, 4.433, 23.922], [6.645, 6.13, 20.212], [6.713, 8.688, 20.076], [10.185, 3.434, 19.744], [1.745, 4.031, 18.34], [10.207, 4.432, 23.924], [3.256, 10.179, 18.623], [3.205, 4.433, 23.924], [8.513, 10.416, 14.208], [1.488, 1.127, 18.293], [3.429, 9.238, 15.413], [7.079, 9.231, 16.313], [8.455, 7.614, 12.621], [0.902, 4.314, 14.027], [9.637, 5.356, 13.583], [8.266, 3.662, 18.065], [10.358, 5.176, 16.043], [8.772, 9.427, 15.632], [1.148, 1.407, 16.031], [3.899, 10.143, 14.019], [0.931, 6.587, 17.946], [9.83, 8.183, 11.692], [3.233, 3.371, 20.269], [4.972, 9.044, 18.236], [9.517, 7.881, 15.387], [2.566, 9.099, 11.924], [7.13, 4.873, 13.12], [3.245, 4.607, 19.002], [8.552, 6.097, 18.31], [4.817, 4.13, 18.37], [8.12, 6.231, 13.702], [2.162, 3.043, 15.141], [6.192, 7.637, 16.209]]}, "structure_after_r2SCAN": {"cell_angstrom": [10.5, 10.5, 29.0], "elements": "O Si O O O O Si O O O Si O O Si O O Si Si Si O O Si O O O Si Si O Si O O O Si O O Si Si O O Si O Si O Si O O O O Si Si O O Si O O Si O O Si O O O O O O O Si O O O Si O O O Hf O O O O O Hf O O Hf O O Hf O O O Hf O O O Hf O O O Hf O Hf O O O O O O O O O O O Hf O O Hf Hf Hf O O Hf O O Hf Hf Hf Hf Hf Hf Hf O O O Hf Hf Hf O O O O O O Hf O O O Ge O O Pa O O O Ge Pa O O Ge O O O O O Ge O O Ge O Ge", "tags": "0100100010110011011101001011001101001001100010000001001000010111011011111122122211121122122121122121112221121222221121222221212221111111211112121111111111111111111111111", "positions_angstrom": [[7.891, 5.193, 6.214], [9.294, 1.958, 10.507], [6.822, 0.282, 7.944], [1.609, 0.13, 7.895], [2.173, 1.172, 9.985], [0.536, 1.276, 5.773], [8.693, 3.921, 6.879], [8.406, 7.182, 7.916], [10.689, 9.674, 12.32], [0.491, 7.145, 7.808], [8.911, 4.664, 9.972], [7.876, 1.81, 9.743], [2.058, 3.404, 5.265], [9.74, 7.282, 8.854], [9.701, 6.062, 9.958], [6.858, 8.846, 9.929], [4.563, 2.6, 8.153], [2.362, 7.487, 11.348], [3.624, 4.877, 11.391], [7.406, 4.691, 10.515], [5.439, 8.671, 7.648], [10.141, 0.47, 13.107], [3.94, 5.146, 5.126], [1.858, 6.798, 5.535], [4.89, 7.273, 9.717], [4.308, 0.776, 5.824], [6.57, 5.164, 11.81], [0.908, 7.106, 11.906], [6.03, 9.64, 8.798], [7.02, 7.79, 5.742], [5.307, 8.935, 11.995], [3.978, 0.797, 11.82], [7.302, 1.797, 8.21], [9.796, 8.509, 9.942], [4.41, 7.724, 5.38], [0.564, 7.515, 6.212], [5.845, 7.935, 10.844], [9.622, 7.086, 5.584], [4.414, 2.258, 5.076], [3.764, 1.001, 10.236], [9.287, 1.276, 11.969], [1.221, 1.483, 8.697], [6.127, 2.892, 8.251], [3.434, 6.524, 5.862], [5.13, 4.448, 11.832], [3.928, 3.719, 7.199], [5.436, 10.142, 5.467], [4.317, 1.161, 7.416], [8.194, 6.815, 6.335], [3.628, 3.622, 5.61], [8.135, 2.38, 6.926], [2.357, 7.397, 9.719], [0.884, 2.815, 6.194], [3.536, 6.479, 7.472], [10.257, 1.429, 9.321], [1.424, 10.497, 6.273], [8.848, 4.271, 8.439], [2.868, 0.084, 5.536], [5.616, 8.594, 6.031], [9.703, 3.513, 10.786], [0.703, 9.109, 5.954], [6.501, 6.762, 11.666], [2.485, 3.947, 12.04], [4.728, 10.332, 9.578], [10.112, 3.799, 6.105], [4.208, 2.46, 9.709], [3.584, 6.538, 9.082], [1.507, 2.741, 7.71], [3.527, 5.051, 9.752], [0.768, 1.422, 13.809], [4.008, 9.787, 12.386], [3.433, 6.424, 11.922], [3.031, 7.906, 15.58], [4.263, -0.277, 16.44], [11.364, 0.254, 22.24], [9.617, 9.638, 21.953], [11.396, 0.577, 20.104], [7.865, 9.316, 23.765], [9.615, 6.914, 21.761], [9.612, 1.664, 21.754], [1.572, 6.65, 15.785], [5.815, 7.923, 15.161], [7.832, 3.094, 19.868], [6.114, 8.168, 23.342], [11.382, 8.325, 20.013], [9.523, 0.547, 18.216], [2.613, 8.17, 23.346], [2.613, 4.391, 21.956], [6.211, 0.631, 18.219], [6.113, 9.639, 21.95], [9.613, 2.915, 23.34], [2.338, 5.637, 14.266], [9.614, 4.389, 21.953], [6.828, 6.317, 17.653], [9.71, 7.115, 19.662], [4.365, 1.623, 23.709], [4.368, 6.874, 23.718], [8.103, 6.366, 15.339], [7.864, 5.503, 22.244], [4.344, 0.533, 20.098], [11.311, 9.778, 18.529], [9.71, 8.554, 18.223], [6.111, 4.39, 21.954], [7.86, 6.875, 23.713], [7.863, 1.623, 23.707], [4.405, 5.751, 19.74], [11.6, 2.356, 16.751], [6.11, 6.915, 21.758], [4.417, 8.225, 19.831], [6.111, 1.664, 21.753], [11.36, 1.622, 23.712], [2.613, 9.64, 21.953], [4.363, 0.254, 22.238], [2.61, 6.917, 21.763], [2.584, 8.763, 18.238], [9.569, 1.978, 19.589], [9.615, 8.167, 23.344], [11.258, 4.374, 17.946], [4.362, 9.316, 23.766], [2.61, 1.667, 21.756], [6.112, 2.915, 23.339], [11.365, 9.314, 23.769], [11.361, 6.872, 23.722], [2.5, 7.182, 19.552], [11.363, 5.505, 22.247], [2.543, 2.001, 19.687], [2.612, 2.917, 23.342], [7.865, 0.252, 22.238], [4.362, 5.505, 22.246], [7.883, 9.804, 18.469], [11.407, 5.782, 20.097], [11.146, 10.009, 16.358], [7.85, 0.557, 20.145], [7.93, 4.587, 18.414], [6.182, 7.243, 19.557], [6.163, 1.929, 19.7], [7.863, 4.063, 23.767], [7.778, 5.764, 20.07], [7.843, 8.331, 19.877], [11.327, 3.055, 19.632], [2.878, 3.687, 18.221], [11.363, 4.062, 23.769], [4.381, 9.82, 18.47], [4.362, 4.063, 23.769], [9.221, 10.354, 14.323], [2.633, 0.76, 18.107], [4.381, 8.903, 15.308], [8.127, 8.995, 16.347], [8.801, 7.526, 12.725], [1.351, 3.921, 13.891], [10.067, 5.02, 13.546], [9.4, 3.31, 17.966], [11.238, 4.758, 15.97], [9.749, 9.226, 15.551], [2.218, 1.097, 15.81], [3.917, 9.977, 13.984], [1.932, 6.23, 17.78], [10.054, 8.176, 11.685], [4.373, 3.009, 20.152], [6.105, 8.628, 17.97], [10.493, 7.718, 15.154], [2.747, 8.979, 11.806], [7.407, 4.941, 13.166], [4.393, 4.228, 18.872], [9.623, 5.761, 18.177], [5.943, 3.714, 18.229], [8.674, 6.049, 13.717], [2.918, 2.723, 14.836], [7.096, 7.463, 16.278]]}, "run_times": ["melt and quench of 2 cells with the learned potential PET-MAD, 64 runs (169 atoms): 3,075 to 6,263 s each on 4 vCPUs (AMD EPYC, Intel Xeon).", "r²SCAN relaxation, 128 runs (169 atoms): 196 to 2,552 s each on 16 vCPUs (AMD EPYC, Intel Xeon).", "HSE06 single point, 4 runs (169 atoms): 433 to 587 s each on 16 vCPUs (AMD EPYC)."]}